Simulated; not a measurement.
{"formula": "Na2CuP2O7", "space_group": "C2/c", "property": "a calculation that gave no result", "of": {"calculation": "magnetocrystalline anisotropy", "settings": {"functional": "r2SCAN", "self-consistent": false}}, "method": {"name": "magnetocrystalline anisotropy, for the crystal as relaxed in r²SCAN+U (U = 3 eV on Cu)", "program": "dft"}, "notes": ["The remaining notes are on the crystal's structure and ground state.", "In our tests on ten oxides and oxychlorides of divalent Cu, the gap in r²SCAN with a U missed measured ones by 0.4 eV on average, and was from 1.0 too narrow to 0.4 too wide.", "r²SCAN+U can choose the wrong magnetic order, or give one to a crystal that really has none."], "caution": "The crystal's structure or ground state is in some doubt; see the notes after the results.", "structure": {"cell": {"a": 14.602, "b": 5.741, "c": 8.003, "beta": 114.71}, "sites": [["Na", "8f", 0.2293, 0.1394, 0.2984], ["Cu", "4a", 0, 0, 0], ["P", "8f", 0.1053, 0.3424, 0.8446], ["O", "4e", 0, 0.5174, 0.25], ["O", "8f", 0.1017, 0.2166, 0.0102], ["O", "8f", 0.1086, 0.1684, 0.7006], ["O", "8f", 0.1892, 0.4838, 0.3984]], "relaxed_in": "r²SCAN+U (U = 3 eV on Cu)", "starting_structure": "a measured one from the Crystallography Open Database"}, "ground_state": {"method": "r²SCAN+U", "program": "dft", "energy_above_hull_meV_per_atom": 0, "magnetic_order": "antiferromagnetic"}, "notes_on_the_results": {"notes": ["The anisotropy is not settled, since second variation couldn't be solved, and self-consistent runs alone aren't made for an order of so low a symmetry. The finest k-mesh has 36 points, with a smearing of 0.05 eV.", "The remaining notes are on the crystal's structure and ground state.", "In rougher runs, whose k-points may differ, another magnetic order has nearly the lowest one's energy, and a gap in r²SCAN+U that is about 0.3 eV narrower."]}, "run_times": {"this_calculation": ["r²SCAN single point with force-theorem magnetic anisotropy, stopped by an error (24 atoms, 36 k-points, spin-polarised): 86 s on 16 vCPUs (AMD EPYC).", "r²SCAN single point (24 atoms, 36 k-points, spin-polarised): 23 s on 16 vCPUs (AMD EPYC).", "pymatgen, Ewald sums of magnetic dipoles: 1 s on 4 vCPUs (AMD EPYC).", "Together these used 29 vCPU-minutes."]}}